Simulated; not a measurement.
{"formula": "Ti5NbO12", "space_group": "C2/m", "property": "a calculation that gave no result", "of": {"calculation": "magnetocrystalline anisotropy", "settings": {"functional": "r2SCAN", "self-consistent": false}}, "method": {"name": "magnetocrystalline anisotropy, for the crystal as relaxed in r²SCAN+U (U = 1.4 eV on Ti)", "program": "dft"}, "notes": ["The remaining notes are on the crystal's structure and ground state.", "r²SCAN+U can choose the wrong magnetic order, or give one to a crystal that really has none."], "caution": "The crystal's structure or ground state is in some doubt; see the notes after the results.", "structure": {"cell": {"a": 8.862, "b": 6.575, "c": 7.19, "beta": 112.95}, "sites": [["Ti", "2a", 0, 0, 0], ["Ti", "4i", 0.3374, 0, 0.3284], ["Ti", "4i", 0.3376, 0, 0.8375], ["Nb", "2c", 0, 0, 0.5], ["O", "4g", 0, 0.3057, 0], ["O", "4i", 0.102, 0, 0.2952], ["O", "4i", 0.2306, 0, 0.0346], ["O", "4i", 0.434, 0, 0.6285], ["O", "8j", 0.168, 0.196, 0.6678]], "relaxed_in": "r²SCAN+U (U = 1.4 eV on Ti)", "starting_structure": "a calculated one from the Materials Project"}, "ground_state": {"method": "r²SCAN+U", "program": "dft", "energy_above_hull_meV_per_atom": 13, "magnetic_order": "ferromagnetic"}, "notes_on_the_results": {"notes": ["The anisotropy is not settled, since the spins' response to spin–orbit coupling could not be solved.", "The remaining notes are on the crystal's structure and ground state.", "The ground state's Fermi level lies about 0.3 eV above a gap of about 2.3 eV, with 1 electron between them for every 18 atoms.", "The crystal comes out as a metal with its U, which suits insulators: a U favours moments, and an order of charges or orbitals that would open a gap can be missed."]}, "run_times": {"this_calculation": ["r²SCAN single point with force-theorem magnetic anisotropy, stopped by an error (18 atoms, 245 k-points, spin-polarised): 65 s on 16 vCPUs (AMD EPYC)."]}}